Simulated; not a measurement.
{"formula": "Fe2Pt9In", "space_group": "P4/mmm", "property": "magnetic moments under pressure", "method": {"name": "r²SCAN, from cells of slightly less and more volume with the shape and atoms relaxed, at 0 K", "program": "dft", "known_error": "In our tests of r²SCAN on three strongly magnetic metals, the net moment's fall with pressure was within 12% of the measured one in two of them, but three times too small in YFe₂, and in 29 crystals whose d ln m/d ln V was 1 or more, another meta-GGA found no magnetic order in half, and typically differed by a factor of two in the rest."}, "notes": ["The values leave out spin–orbit coupling.", "The remaining notes are on the crystal's structure and ground state.", "r²SCAN can give a metal moments that are too large, or that the real one lacks, and can choose the wrong order."], "structure": {"cell": {"a": 3.941, "c": 11.722}, "sites": [["Fe", "2g", 0, 0, 0.3371], ["Pt", "1c", 0.5, 0.5, 0], ["Pt", "2e", 0, 0.5, 0.5], ["Pt", "2h", 0.5, 0.5, 0.3381], ["Pt", "4i", 0, 0.5, 0.1779], ["In", "1a", 0, 0, 0]], "relaxed_in": "r²SCAN", "starting_structure": "a calculated one from the Alexandria database"}, "values": {"log_moment_slope_with_log_volume": 0.36, "hydrostatic_bulk_modulus_GPa": 237}, "ground_state": {"method": "r²SCAN", "program": "dft", "energy_above_hull_meV_per_atom": 0, "magnetic_order": "antiferromagnetic"}, "notes_on_the_results": {"notes": ["With 2% less and more volume (steps of 0.02 in ln V), and the shape and atoms relaxed, in the same magnetic order, the pressure changes by +4.98 and −4.48 GPa, which is a bulk modulus of 237 GPa. Each 1% of volume changes a by 0.33% and c by 0.33%.", "The integral of the spin density's size, which is 0.76 μB per atom, changes by −0.73% when squeezed and by +0.73% when stretched, so d ln m/d ln V is 0.36."]}, "run_times": {"this_property": ["r²SCAN relaxation in a fixed cell, 5 runs (12 atoms, 486 k-points, spin-polarised): from 17 s (1 step) to 46 s (2 steps) on 16 vCPUs, summing to 3.0 min."]}}